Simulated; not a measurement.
{"formula": "BeS", "space_group": "F-43m", "property": "point defect", "of": {"defect": "interstitial H"}, "method": {"name": "HSE06 supercell at one k-point, with the atoms held where r²SCAN left them after a search in PBEsol, and corrected for its size", "program": "VASP 6.6.1, with our DFT code for the band gap and the permittivities, and pydefect 0.10.1 for the correction", "known_error": "Hydrogen's levels were 0.09 eV from measured ones on average in eight semiconductors, though in wide gaps it came out deep where a shallow state is also seen."}, "notes": ["Charges from +1 to −1 were calculated, in a supercell of 54 atoms whose images lie 10.3 Å apart. There, at one mean-value k-point, away from Γ, VASP relaxed eleven defect structures with PBEsol, and then, with r²SCAN, the best at each charge that the defect held. A relaxation stops, often at its first step in the second functional, once it is predicted to gain under 4 meV more in the first or 8 meV in the second, and that gain is counted. One that runs out of steps may have up to 50 meV left. The size correction (after Kumagai and Oba) uses a static permittivity of 7.1.", "Only the nearest neighbours are listed, so longer bonds may be left out.", "The remaining notes are on the crystal's structure and ground state.", "The gap in r²SCAN is typically 20 to 30% too narrow, by our tests."], "caution": "Some of these results are doubtful; see the notes after them.", "structure": {"cell": {"a": 4.869}, "sites": [["Be", "4a", 0, 0, 0], ["S", "4c", 0.25, 0.25, 0.25]], "relaxed_in": "r²SCAN", "starting_structure": "a measured one from the Crystallography Open Database"}, "values": {"host_band_gap_eV": 4.09, "stable_charges": [1, -1], "transition_levels": [{"charges": "+1/-1", "above_valence_band_eV": 2.42, "below_conduction_band_eV": 1.68}]}, "ground_state": {"method": "r²SCAN", "program": "our DFT code", "energy_above_hull_meV_per_atom": 0, "magnetic_order": "none"}, "notes_on_the_results": {"notes": ["VASP then ran HSE06 on three of the defect's structures and on the perfect cell, with the atoms held. Those are the states that were stable in r²SCAN or might become so, and the hybrid hasn't tested any other charge. The valence-band top is the perfect cell's highest level, moved by r²SCAN's step from its k-point to the true top, and the gap of 4.1 eV is HSE06's by our DFT code.", "As the Fermi level rises through the gap, the defect's charge goes from +1 to −1. (+1/−1) lies 2.42 eV above the valence-band top and 1.68 eV below the conduction-band bottom. It takes more than one electron at once (negative U), and there the charge 0 lies 0.38 eV higher.", "Counting from the valence-band top, the study from r²SCAN's energies, in the same gap, has (+1/−1) at 2.42 eV.", "At a charge of +1, it has 1 S at 1.38 Å. At a charge of −1, it has 2 Be at 1.45 Å.", "HSE06 often makes so wide a gap too narrow, by a few tenths of an eV or, in the widest, by over 2 eV, so levels may lie further from one edge or both than is given, and one just inside the true gap may be missed."]}, "run_times": {"this_property": ["Our DFT code, r²SCAN single point (2 atoms, 7×7×7 k-mesh): 1 s on 4 vCPUs (Intel Xeon).", "Our DFT code, HSE06 single point with band energies (2 atoms, 6×6×6 k-mesh, bands at 2 k-points): 3 s on 16 vCPUs (AMD EPYC).", "Our DFT code, r²SCAN single point with band energies (2 atoms, 9×9×9 k-mesh, bands at 4 k-points): 2 s on 4 vCPUs (AMD EPYC).", "Our DFT code, r²SCAN DFPT Γ-point phonons, permittivity and Born charges with their ground state (2 atoms, 7×7×7 k-mesh, 8×8×8 k-mesh for the field's response in a reduced basis): 19 s on 4 vCPUs (AMD EPYC).", "pydefect, finite-size charge corrections, 13 runs: 2 to 3 s each on 4 vCPUs (AMD EPYC), summing to 33 s.", "Its runs, timed or not, include those on the perfect crystal, and the semilocal search for the defect's structures."]}}